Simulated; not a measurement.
{"formula": "EuCd2As2", "space_group": "P-3m1", "property": "magnetic ordering temperature, exchange couplings and magnons", "method": {"name": "r²SCAN+U (U = 5.4 eV on Eu) linear response, with a classical Monte Carlo", "program": "The DFT code and UppASD 6.0.2"}, "notes": ["These values belong to the calculated collinear order, which may well not be the real one, and another order would have others.", "The spins are turned slightly, with all the electrons free to relax, and the energy is mapped on E = −Σ J e·e over pairs of unit vectors, so a positive J favours parallel spins.", "The model leaves out anisotropy, which can hold a collinear order against a small gain.", "The Curie–Weiss temperature is much rougher than an ordering temperature, and can have the wrong sign where couplings compete.", "A coupling's neighbours are the number of such pairs that an atom of its first site has, on average.", "The remaining notes are on the crystal's structure and ground state.", "r²SCAN can make the volume of a compound of divalent Eu 5% too small."], "caution": "Some of these results are doubtful; see the notes after them.", "structure": {"cell": {"a": 4.44, "c": 7.215}, "sites": [["Eu", "1a", 0, 0, 0], ["Cd", "2d", "1/3", "2/3", 0.3651], ["As", "2d", "1/3", "2/3", 0.757]], "relaxed_in": "r²SCAN+rVV10", "starting_structure": "a calculated one from the Materials Project"}, "values": {"curie_temperature_K": null, "mean_field_temperature_K": null, "curie_weiss_temperature_K": 8.2, "model_keeps_the_order": false, "magnon_bandwidth_meV": null, "mean_spins_with_what_they_induce_μB": {"Eu": 7.0}, "chief_couplings": [{"pair": "Eu–Eu", "distance_Å": 4.44, "neighbours": 6, "J_meV": 0.42}, {"pair": "Eu–Eu", "distance_Å": 7.21, "neighbours": 2, "J_meV": 0.07}, {"pair": "Eu–Eu", "distance_Å": 7.69, "neighbours": 6, "J_meV": -0.03}, {"pair": "Eu–Eu", "distance_Å": 8.47, "neighbours": 12, "J_meV": 0.02}, {"pair": "Eu–Eu", "distance_Å": 10.54, "neighbours": 6, "J_meV": -0.17}, {"pair": "Eu–Eu", "distance_Å": 10.54, "neighbours": 6, "J_meV": 0.0}]}, "measured": ["The measured magnetic order is antiferromagnetic, in an A-type pattern, k = (0, 0, 1/2), at 2.3 K, by resonant elastic x-ray scattering, on a single crystal (Rahn et al., arXiv:1803.07061, 2018).", "The measured Néel temperature is 9.5 K, from the magnetic susceptibility, on a single crystal (Santos-Cottin et al., arXiv:2301.08014, 2023).", "A real order can be non-collinear, or repeat over a longer distance than any of the few arrangements that are calculated."], "ground_state": {"method": "r²SCAN+rVV10", "program": "dft", "energy_above_hull_meV_per_atom": 0, "magnetic_order": "ferromagnetic", "kind_of_order_is_decided_in_this_method": false}, "notes_on_the_results": {"notes": ["Europium's couplings are weak, so they can be sensitive to the PAW data, to the U, and to the orbitals on which that acts, which here are orthogonalised pseudo-atomic ones.", "In this calculation it is an insulator, with a gap of 0.43 eV. That is judged on a k-mesh, between whose points so narrow a gap may close.", "All of one atom's couplings add up to: Eu +2.11 meV. The model fades them out between 7 and 14 Å, and each sum is of the faded ones, though the chief couplings are given whole.", "Cooled in UppASD, the model ends in another collinear order, 0.19 meV per spin below this order. That gain is 15.0% of the cooled state's energy. In that state the Eu–Eu pairs at 8.47 Å that are parallel in this order have a mean cosine of −1.00, and the Eu–Eu pairs at 10.54 Å that are parallel in this order have a mean cosine of −1.00.", "In a classical Monte Carlo (UppASD) the cooled state orders at 6.3 K, against 9.6 K in mean field. Since that state isn't the collinear order that was calculated, neither of its temperatures is given as a value. Couplings from small turns may not hold so far from the calculated order, so they suggest only that turning some spins would lower it. The order's stiffness depends on distant couplings, which fade out of the model between 7 and 14 Å, so the Monte Carlo's figure is rough.", "The response is on a k-mesh of 288 points, with a smearing of 0.05 eV.", "The remaining notes are on the crystal's structure and ground state.", "The magnetic order is undecided, since the lowest states are too close to rank with confidence.", "r²SCAN puts europium's filled 4f states too high, which often closes a gap, and then makes its magnetic order unreliable. In that functional the crystal's electrons nearly fill whole bands, so the real one may well be a semiconductor.", "r²SCAN+rVV10 can choose the wrong magnetic order in a metal."]}, "run_times": {"this_property": ["r²SCAN+U single point (5 atoms, 144 k-points, spin-polarised, light settings): 10 s on 4 vCPUs (AMD EPYC).", "r²SCAN+U single point with exchange couplings (5 atoms, 288 k-points, spin-polarised): 8.6 min on 4 vCPUs (Intel Xeon).", "UppASD, classical Heisenberg Monte Carlo temperature scan with the model's ground state (1 spin and 49 couplings per cell, supercells of some thousands of spins): 2.3 min on 2 vCPUs (AMD EPYC).", "Together these used 40 vCPU-minutes."]}}